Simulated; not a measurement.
{"formula": "Ba2TaO3N", "space_group": "Immm", "property": "relaxed structure and formation energy", "method": {"name": "r²SCAN", "program": "dft", "known_error": "On oxides and halides in our tests, it missed measured formation enthalpies by 0.07 eV per atom and volumes by 1% on average. Its competing phases and elements may have used any of our builds. Put on one zero, their energies agreed within 0.13 meV per atom in nine of ten, but about one magnetic run in fifty ended in another state."}, "notes": ["A learned potential took the relaxation's first steps, and DFT finished it. No distortion of lower symmetry was looked for, except any that an order of spins or orbitals brings, so the crystal may be unstable against one.", "The values with spin–orbit coupling rest on a further run, with no atom moved. All the others leave it out.", "The hull is built from a list of measured and predicted phases of these elements, in the same method. Most of those were relaxed by a learned potential and then loosely by DFT, which in a few left the potential's cell as it was.", "In our tests the cohesive energies of 22 transition metals missed by 0.4 eV per atom on average, and a compound carries its elements' errors in proportion.", "A label such as O1 counts that element's sites, in the structure's order.", "The formation energy is relative to bcc Ba, bcc Ta, O₂ molecules and N₂ molecules.", "The gap in r²SCAN is typically 20 to 30% too narrow, by our tests."], "values": {"formation_energy_eV_per_atom": -2.708, "energy_above_hull_meV_per_atom": 42, "cohesive_energy_eV_per_atom": 6.33, "band_gap_eV": 1.14, "gap_is_direct": true, "least_direct_gap_eV": 1.14, "density_g_per_cm3": 7.57, "volume_Å3_per_atom": 16.21, "magnetic_order": "none", "formation_energy_with_spin_orbit_eV_per_atom": -2.706, "band_gap_with_spin_orbit_eV": 1.12, "least_direct_gap_with_spin_orbit_eV": 1.12, "dimensions_of_bonding": 3, "is_polar": false, "nearest_neighbours_Å": {"Ta–O": 2.03, "Ta–N": 2.06, "Ba–O": 2.75}, "neighbours": {"Ba": "7 O (1 at 2.75, 2 at 2.85 and 4 at 2.90 Å) and 2 N at 2.84 Å", "Ta": "4 O (2 at 2.03 and 2 at 2.04 Å) and 2 N at 2.06 Å [TaO₄N₂ octahedron]", "O1": "2 Ta at 2.04 Å (180° apart) and 4 Ba at 2.85 Å", "O2": "1 Ta at 2.03 Å and 5 Ba (1 at 2.75 and 4 at 2.90 Å)", "N": "2 Ta at 2.06 Å (180° apart) and 4 Ba at 2.84 Å"}, "shortest_distances_of_other_pairs_Å": {"Ba–Ta": 3.51, "Ba–Ba": 3.94}, "lowest_mixture_of_other_formulas": [{"formula": "BaTaO2N", "space_group": "P3_121", "share_of_atoms": 0.714, "formation_energy_eV_per_atom": -2.66, "structure_is_from": "our own calculations"}, {"formula": "BaO", "space_group": "Fm-3m", "share_of_atoms": 0.286, "formation_energy_eV_per_atom": -2.759, "structure_is_from": "the Materials Project"}], "energy_above_that_mixture_meV_per_atom": -20}, "structure": {"cell": {"a": 4.08, "b": 4.122, "c": 13.5}, "sites": [["Ba", "4i", 0, 0, 0.3541], ["Ta", "2a", 0, 0, 0], ["O", "2b", 0, 0.5, 0.5], ["O", "4i", 0, 0, 0.1504], ["N", "2d", 0.5, 0, 0.5]], "relaxed_in": "r²SCAN", "before_relaxation": {"source": "a calculated one, made by putting other elements into a structure from the Materials Project or the Crystallography Open Database and relaxing it with the learned potential PET-OMat", "space_group": "Immm", "cell": {"a": 4.121, "b": 4.148, "c": 13.669}, "sites": [["Ba", "4i", 0, 0, 0.3549], ["Ta", "2a", 0, 0, 0], ["O", "2b", 0, 0.5, 0.5], ["O", "4i", 0, 0, 0.1502], ["N", "2d", 0.5, 0, 0.5]]}}, "notes_on_the_results": {"notes": ["Through its 7 O and 2 N, Ba shares faces with 5 Ba and 4 Ta, edges with 4 Ba, and corners with 8 Ba and 1 Ta. Through its 4 O and 2 N, Ta shares faces with 8 Ba, and corners with 2 Ba and 4 Ta (Ta–O/N–Ta 180°).", "The crystal lies 42 meV per atom above another structure of this formula, one from OQMD in space group Cmcm. That structure has a formation energy of −2.750 eV per atom and 16.3 Å³ per atom, and is listed with 14 atoms in its primitive cell. On its own mesh of k-points, that structure's gap is 1.4 eV in r²SCAN.", "No moments survive from a start with parallel spins.", "The band gap is direct, at Γ."]}, "run_times": {"relaxation_and_ground_state": ["r²SCAN single point, 2 runs (7 atoms): 14 s (336 k-points) and 15 s (120 k-points, spin-polarised) on 4 vCPUs (Intel Xeon).", "r²SCAN relaxation (7 atoms, 120 k-points, 5 steps): 8 s on 4 vCPUs (Intel Xeon 6975P-C).", "r²SCAN single point with band energies, 2 runs (7 atoms, 72 k-points): 6 s (bands at 4 k-points) and 11 s (bands at 106 k-points) on 4 vCPUs (AMD EPYC).", "r²SCAN single point (7 atoms, 64 k-points): 6 s on 4 vCPUs (AMD EPYC).", "r²SCAN+SOC single point with band energies (7 atoms, 64 k-points, bands at 7 k-points): 11 s on 4 vCPUs (AMD EPYC).", "Together these used 4.7 vCPU-minutes."]}}